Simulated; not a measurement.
{"formula": "MgZnSe2", "space_group": "Pnma", "property": "effective masses", "method": {"name": "r²SCAN+rVV10 without spin–orbit coupling or phonons, as the bare bands' conductivity masses, averaged over each edge's carriers at 300 K", "program": "The DFT code and BoltzTraP2 26.3.1", "known_error": "In our tests against HSE06 with spin–orbit coupling, r²SCAN's mean masses were 8% off for the electrons of 12 semiconductors and 13% off for the holes of nine, which were mostly too light."}, "notes": ["A carrier's mass is the harmonic mean over directions.", "The distance to the next band is the least at one k-point, among the states within 0.1 eV of the edge.", "The remaining notes are on the crystal's structure and ground state.", "The gap in r²SCAN+rVV10 is typically 20 to 30% too narrow, by our tests."], "caution": "The crystal's structure or ground state is in some doubt; see the notes after the results.", "structure": {"cell": {"a": 10.282, "b": 4.124, "c": 10.606}, "sites": [["Mg", "4c", 0.0415, 0.25, 0.1271], ["Zn", "4c", 0.116, 0.25, 0.5494], ["Se", "4c", 0.3486, 0.25, 0.535], ["Se", "4c", 0.475, 0.25, 0.1433]], "relaxed_in": "r²SCAN+rVV10", "starting_structure": "a calculated one from the Alexandria database"}, "values": {"electron_mass_mₑ": 0.22, "electron_masses_by_direction_mₑ": {"along b": 0.21, "along a": 0.22, "along c": 0.24}, "electron_density_of_states_mass_mₑ": 0.22, "effective_density_of_conduction_states_at_300_K_per_cm3": 2.6e+18, "conduction_bottom_at": "Γ", "distance_to_the_next_conduction_band_eV": 0.56, "hole_mass_mₑ": 0.85, "hole_masses_by_direction_mₑ": {"along b": 0.35, "along a": 2.0, "along c": 7.2}, "hole_density_of_states_mass_mₑ": 1.6, "effective_density_of_valence_states_at_300_K_per_cm3": 5.1e+19, "valence_top_at": "Γ", "distance_to_the_next_valence_band_eV": 0.0}, "ground_state": {"method": "r²SCAN+rVV10", "program": "dft", "energy_above_hull_meV_per_atom": 148, "magnetic_order": "none"}, "notes_on_the_results": {"notes": ["The remaining notes are on the crystal's structure and ground state.", "Another structure of this formula, one from Alexandria in space group Pna2_1, lies 124 meV per atom below the crystal."]}, "run_times": {"this_property": ["r²SCAN+rVV10 single point with band energies, 6 runs (16 atoms, 24 k-points): from 10 s (bands at 32 k-points) to 34 s (bands at 320 k-points) on 16 vCPUs (AMD EPYC), summing to 2.4 min.", "BoltzTraP2, band interpolation and Boltzmann transport (16 atoms, 8 bands, 515 irreducible k-points): 10 s on 4 vCPUs (Intel Xeon).", "Together these used 38 vCPU-minutes."]}}